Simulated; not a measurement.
{"formula": "Pb2NbO2(SeO3)2Cl", "space_group": "P2_1", "property": "relaxed structure and ground state", "method": {"name": "r²SCAN+D4", "program": "dft", "in_general": "The crystal is relaxed with density functional theory in a plane-wave PAW code, using r²SCAN+D4, with spin. That is r²SCAN, a meta-GGA functional, with the D4 correction for dispersion forces. DFT starts from a learned potential's guess (PET-MAD or PET-OMat) where that lies near the starting structure, and from the starting structure too where the guess goes far. A few collinear magnetic orders are tried wherever a moment survives, and the relaxation keeps the starting symmetry unless such an order lowers it. All this is at 0 K, for perfectly ordered crystals, without zero-point energy, spin–orbit coupling or a Hubbard U. D4 adds an attraction between pairs of atoms, whose strength goes by their elements, their numbers of neighbours and their estimated charges, and a term for triples. For many elements the pairs' strength can change abruptly with the number of neighbours, which put steps of up to 40 meV per atom in the energies of their measured crystals as we scaled the cells. Such steps turned up with Be, Na, Mg, K, Ca, Cr, Mn, Fe, Co, Ni, Rb, Sr, Tc, Ru, Pd, In, Sn, Cs, Ba, Eu, Re, Os, Tl and Pb, though seldom with some of them. Smaller ones, of up to about 7 meV per atom, also turned up with some of the other elements, most often Mo and W.", "caveats": ["Spin–orbit coupling, which is left out, may narrow this gap. In our tests on 186 insulators with lead, pooled over methods from PBE and r²SCAN to hybrids and G₀W₀, it took 0.3 eV off the gap in the median, and up to 1.4."]}, "notes": ["The dispersion term of r²SCAN+D4 can change abruptly with an atom's number of neighbours. As we scaled measured crystals' cells, this put steps of up to 13 meV per atom in the energies of some with Pb. We didn't check this crystal or its elements' references for such a step. One could make its cell and energy wrong."], "structure": {"cell": {"a": 8.516, "b": 5.417, "c": 10.751, "beta": 111.71}, "sites": [["Pb", "2a", 0.1844, 0, 0.2006], ["Pb", "2a", 0.3041, 0.4594, 0.5211], ["Nb", "2a", 0.3413, 0.4558, 0.9328], ["Se", "2a", 0.117, 0.9566, 0.797], ["Se", "2a", 0.4851, 0.4503, 0.2731], ["Cl", "2a", 0.1312, 0.933, 0.4511], ["O", "2a", 0.0904, 0.404, 0.266], ["O", "2a", 0.1224, 0.2283, 0.8831], ["O", "2a", 0.1751, 0.7451, 0.9285], ["O", "2a", 0.3193, 0.3857, 0.1284], ["O", "2a", 0.3276, 0.5192, 0.7671], ["O", "2a", 0.4198, 0.7034, 0.3339], ["O", "2a", 0.4406, 0.226, 0.3695], ["O", "2a", 0.4666, 0.1469, 0.9612]], "relaxed_in": "r²SCAN+D4", "starting_structure": "a measured one from the Crystallography Open Database", "before_relaxation": {"space_group": "P2_1", "cell": {"a": 8.511, "b": 5.415, "c": 10.73, "beta": 111.75}, "sites": [["Pb", "2a", 0.1832, 0, 0.1984], ["Pb", "2a", 0.3039, 0.458, 0.5168], ["Nb", "2a", 0.341, 0.4547, 0.9334], ["Se", "2a", 0.1165, 0.9561, 0.7982], ["Se", "2a", 0.4852, 0.449, 0.2735], ["Cl", "2a", 0.1339, 0.9346, 0.4528], ["O", "2a", 0.0914, 0.4043, 0.267], ["O", "2a", 0.1236, 0.2253, 0.8846], ["O", "2a", 0.174, 0.7423, 0.9293], ["O", "2a", 0.3194, 0.3875, 0.1291], ["O", "2a", 0.3281, 0.5164, 0.7678], ["O", "2a", 0.4209, 0.701, 0.3358], ["O", "2a", 0.44, 0.2256, 0.3682], ["O", "2a", 0.4679, 0.1475, 0.9633]]}}, "values": {"volume_Å3_per_atom": 16.46, "density_g_per_cm3": 5.97, "formation_energy_eV_per_atom": -1.615, "band_gap_eV": 2.77, "least_direct_gap_eV": 2.86, "magnetic_order": "none"}, "measured": ["Measured at an unlisted temperature: a = 8.511 Å, b = 5.415 Å, c = 10.730 Å and β = 111.75° (Cao et al., Chemical Communications, 2013; COD 7109946). The relaxed volume is 0.3% larger. In the measured cell, the relaxed fractional coordinates put every atom within 0.05 Å of its measured place."], "notes_on_the_results": {"notes": ["Relaxed Pb₂NbO₂(SeO₃)₂Cl: space group P2_1, 28 atoms in the primitive cell, 16.46 Å³ per atom, 5.97 g/cm³", "Neighbours: Pb1 has 5 O at 2.52 to 2.84 Å and 1 Cl at 2.91 Å [2 more O at 3.15 to 3.21 Å]. Pb2 has 6 O at 2.51 to 2.87 Å and 2 Cl at 2.91 and 3.17 Å. Nb has 6 O at 1.78 to 2.21 Å [NbO₆ octahedron, uneven bonds, angles 76 to 103°]. Se1 and Se2 have 3 O at 1.67 to 1.74 Å [SeO₃ trigonal pyramid]. Cl has 3 Pb (2 at 2.91 and 1 at 3.17 Å). O1 has 1 Se at 1.67 Å and 2 Pb at 2.52 and 2.69 Å. O2 and O4 have 1 Se at 1.71 to 1.73 Å, 1 Nb at 2.13 to 2.21 Å (Se–O–Nb 118 to 120°) and 1 Pb at 2.64 to 2.84 Å. O3 has 1 Se at 1.74 Å and 1 Nb at 2.10 Å (Se–O–Nb 120°). O5 has 1 Nb at 1.78 Å and 1 Pb at 2.60 Å (Nb–O–Pb 162°). O6 and O7 have 1 Se at 1.70 to 1.73 Å and 3 Pb at 2.51 to 2.87 Å. O8 has 2 Nb at 1.91 and 1.95 Å (149° apart). The shortest Pb–Se distance is 3.41 Å and Nb–Nb 3.72 Å.", "Formation energy: −1.615 eV per atom, from fcc Pb (space group Fm-3m), bcc Nb (space group Im-3m), trigonal Se (space group P3_121), Cl₂ molecules and O₂ molecules.", "Magnetism: no moments survive from a start with parallel spins.", "Band gap (r²SCAN+D4): 2.77 eV, indirect, from a point near k = (0, 0.35, 0.5) to Γ. The least direct gap is 2.86 eV, at the zone-boundary point k = (0, 0, 0.5). Spin–orbit coupling, which is left out, may narrow this gap. In our tests on 186 insulators with lead, pooled over methods from PBE and r²SCAN to hybrids and G₀W₀, it took 0.3 eV off the gap in the median, and up to 1.4. Here k is in the reciprocal axes of the conventional cell."]}, "run_times": {"this_calculation": ["The learned potential PET-MAD, first guess at the structure, which DFT may not use (28 atoms): 14 s on 4 vCPUs (AMD EPYC).", "r²SCAN+D4 single point, 2 runs (28 atoms): 23 s (24 k-points, spin-polarised) and 45 s (96 k-points) on 16 vCPUs (Intel Xeon).", "r²SCAN+D4 relaxation (28 atoms, 24 k-points, 8 steps): 73 s on 16 vCPUs (AMD EPYC).", "r²SCAN+D4 single point with band energies, 2 runs (28 atoms, 24 k-points): 19 s (bands at 19 k-points) and 34 s (bands at 58 k-points) on 16 vCPUs (Intel Xeon).", "Together these used 53 vCPU-minutes."]}}